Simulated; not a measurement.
{"formula": "Ca5PdO6", "space_group": "C2/m", "property": "band gap", "method": {"name": "HSE06, without phonons or spin–orbit coupling", "program": "dft", "known_error": "In our one test on a magnet of a 4d or 5d metal HSE06's gap was about 2 eV wider than the measured one, and in 44 magnetic insulators of 3d metals it missed by 0.7 eV on average."}, "notes": ["Whether the gap is direct is judged in the zone of the magnetic cell, which is twice as large as the crystal's primitive cell and folds its bands.", "Excitations within a partly filled d shell can absorb light far below this gap.", "The remaining notes are on the crystal's structure and ground state.", "r²SCAN can choose the wrong magnetic order, or give one to a crystal that really has none."], "values": {"band_gap_eV": 3.06, "gap_type": "indirect, but nearly direct", "least_direct_gap_eV": 3.08}, "structure": {"cell": {"a": 5.809, "b": 10.059, "c": 5.798, "beta": 109.43}, "sites": [["Ca", "2a", 0, 0, 0], ["Ca", "4g", 0, 0.3367, 0], ["Ca", "4h", 0, 0.1673, 0.5], ["Pd", "2d", 0, 0.5, 0.5], ["O", "4i", 0.2493, 0, 0.7504], ["O", "8j", 0.2489, 0.1671, 0.2481]], "relaxed_in": "r²SCAN", "starting_structure": "a calculated one from the Alexandria database"}, "ground_state": {"method": "r²SCAN", "program": "dft", "energy_above_hull_meV_per_atom": 86, "band_gap_eV": 1.7, "magnetic_order": "antiferromagnetic"}, "run_times": {"this_property": ["HSE06 single point with band energies (24 atoms, 24 k-points, bands at 6 k-points, spin-polarised): 62 s on 16 vCPUs (AMD EPYC)."]}}